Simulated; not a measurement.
{"material": "amorphous SiO₂/largely crystalline HfO₂ with an oxide layer of 75% Gd and 25% Dy", "family": "dipole layers between amorphous silica and largely crystalline hafnia", "design": {"dopant": "Dy", "codopant": "Gd", "share": 75}, "added_cations_1e14_per_cm2": {"Dy": 1.81, "Gd": 5.44}, "method": "Learned potentials made this structure. NEP89 quenched the two films, and PET-MAD relaxed them, and then, with every mass set to 25 u, melted the middle of the stack at 5000 K, held it at 3200 K for 4.5 ps, cooled it to 1400 K in 9 ps and then to 100 K, and relaxed it. r²SCAN in VASP at 420 eV (PAW, Γ point, dipole correction) then relaxed it for up to 12 steps, towards 0.12 eV/Å. Atoms tagged 0 stayed where the potentials put them, and those tagged 2 moved as one body. A threshold shift is the vacuum step of a blank, which is the same stack with a layer of HfO₂, less this stack's. The learned potential is poor for open 4f shells, so it melted Y in place of Dy, and only the DFT relaxation tells the two apart. There Dy is trivalent, with its 4f electrons held in the core, so their levels are left out of the gap. The learned potential is poor for open 4f shells, so it melted Y in place of Gd, and only the DFT relaxation tells the two apart. There Gd is trivalent, with its 4f electrons held in the core, so their levels are left out of the gap. Our DFT code has no PAW file of Eu, Gd or Yb with 4f in the core, so VASP calculated these cells. The undoped ones are our DFT code's.", "check_against_measurements": "This method missed its check: for six elements, differences between mean shifts were 0.32 V off, where 0.25 was allowed and predicting no change gives 0.44. That supports a large change's direction, and not its size. The other quantities are unchecked. Measured with Dy alone, in other stacks: about −0.25 V from a 1 nm cap, of which an unknown share reached the interface (Van Elshocht et al., Journal of Vacuum Science and Technology B 27, 209, 2009). Measured with Gd alone, in other stacks: about −0.35 V from a cap of unknown dose, though +0.11 V without the gate's silicon overlayer (Caraveo-Frescas et al., Applied Physics Letters, 2012).", "limits": "There is no silicon channel, gate metal or fixed charge, and the layer was put at the interface by hand. The potentials have no explicit long-range electrostatics. PET-MAD's energies favour large dipoles more than r²SCAN's do, so it probably exaggerates differences between layers. The slab's free faces can set its gap. The melt's height is fixed by an assumed volume for each oxide, which the added thickness mostly repeats.", "note": "This is one small glass. Its step scatters from glass to glass by 0.6 to 1.2 V, depending on the layer, so only the mean of many is a prediction. A state's shares are of its weight inside VASP's PAW spheres, and another division would give other shares.", "caution": "Some of these results are doubtful; see the notes after them.", "zero_of_the_shifts": "The blank only adds HfO₂ to HfO₂, which should shift nothing, yet its vacuum step lies 0.26 ± 0.05 V from that of the stack with no layer, for an unknown cause. So the zero of these shifts is unsure by about that much, and those from the blank were mostly more negative than the measured ones.", "threshold_shift_of_all_cells_V": {"mean": -0.475, "standard_error": 0.069, "cells": 128, "mean_from_the_stack_with_no_layer": -0.21}, "r2SCAN": {"vacuum_step_hafnia_less_silica_eV": -1.617, "slab_gap_eV": 4.019, "highest_filled_state_shares": {"O": 0.97, "Si": 0.01, "Hf": 0.0, "Gd": 0.02, "Dy": 0.0}, "lowest_empty_state_shares": {"O": 0.13, "Si": 0.0, "Hf": 0.87, "Gd": 0.0, "Dy": 0.0}, "threshold_shift_V": 0.327, "largest_force_left_eV_per_angstrom": 0.394, "dopants": {"Dy": {"effective_coordination_number": 4.57, "oxygen_bond_angstrom": 2.234, "share_of_its_oxygens_on_Si": 0.11, "share_of_its_oxygens_on_Hf": 0.89}, "Gd": {"effective_coordination_number": 5.39, "oxygen_bond_angstrom": 2.292, "share_of_its_oxygens_on_Si": 0.61, "share_of_its_oxygens_on_Hf": 0.5}}, "Si_O_Si_bridges": 40, "oxygens_on_one_Si": 16, "O_O_bonds": 0}, "structure_from_the_learned_potentials": {"cell_angstrom": [10.5, 10.5, 29.0], "elements": "O O O Si O Si Si Si Si O O O Si O O Si O O Si O Si O O Si O Si O Si O Si O O O O O Si O O Si O Si O O O O O O Si O O O O O O O Si O Si Si Si Si O Si O O O O O Si O O O O Hf O Hf Hf O O O O O O O O O Hf Hf O O O Hf O Hf O O O O Hf O Hf O O O Hf O Hf Hf O O O O Hf Hf Hf O Hf Hf O Hf O O O Hf Hf Hf O O O Hf O Hf O O O O O O O O Hf O O O Gd Gd Gd Gd O Dy O O O O O O Dy O O O Gd Gd O O", "tags": "10100111100101111100001100001000111111010101001000010001111010110101010022122122122221112121112222212211211121221221111211112212122111212111122211111111111111111111", "positions_angstrom": [[2.785, 5.307, 10.324], [8.64, 5.703, 7.595], [2.124, 9.782, 9.236], [5.654, 4.928, 6.785], [6.681, 10.021, 8.895], [6.048, 0.997, 9.187], [0.203, 5.28, 13.472], [2.599, 6.377, 11.519], [1.604, 4.795, 9.302], [6.353, 4.644, 8.232], [8.553, 8.902, 7.477], [1.28, 2.226, 12.337], [1.719, 0.686, 8.576], [7.792, 0.419, 12.128], [7.506, 6.007, 11.866], [8.401, 0.964, 10.76], [4.83, 0.911, 10.208], [9.58, 2.036, 11.002], [2.967, 1.622, 6.007], [2.766, 3.223, 5.696], [8.082, 9.222, 8.974], [2.188, 3.916, 8.065], [7.925, 7.84, 9.855], [0.605, 2.464, 10.876], [8.873, 7.211, 5.448], [7.969, 4.474, 8.442], [9.904, 9.843, 5.436], [2.728, 4.519, 6.65], [9.671, 4.612, 12.411], [0.227, 0.651, 5.977], [0.451, 7.987, 6.818], [4.494, 1.259, 5.514], [7.367, 3.429, 12.345], [9.039, 10.228, 9.848], [8.365, 4.478, 10.004], [2.867, 8.368, 9.408], [1.441, 1.616, 9.824], [4.247, 0.766, 15.784], [8.563, 2.838, 6.054], [1.658, 1.245, 14.787], [8.208, 5.837, 6.024], [7.3, 1.779, 9.883], [2.876, 1.287, 7.601], [5.552, 2.184, 14.028], [8.455, 3.114, 7.668], [5.592, 3.574, 5.92], [9.939, 6.444, 14.306], [9.53, 8.482, 6.264], [0.432, 0.506, 7.593], [6.58, 5.996, 5.977], [1.726, 0.815, 5.315], [1.986, 7.736, 10.757], [4.114, 5.325, 6.911], [0.811, 6.047, 8.604], [7.326, 1.817, 5.639], [7.822, 7.6, 11.452], [2.377, 10.262, 12.486], [1.402, 0.855, 13.207], [5.374, 0.664, 14.668], [1.43, 6.865, 7.352], [6.867, 3.202, 13.879], [1.761, 5.754, 6.201], [8.268, 4.558, 11.61], [0.649, 3.965, 10.284], [8.563, 4.352, 5.368], [3.848, 6.688, 12.433], [5.712, 1.647, 7.752], [4.325, 8.418, 9.983], [5.797, 2.002, 6.182], [9.11, 8.164, 12.255], [2.737, 7.598, 7.982], [9.898, 2.016, 5.673], [8.192, 3.227, 21.872], [9.666, 10.226, 23.256], [9.606, 5.544, 19.516], [9.667, 3.226, 23.256], [1.828, 8.476, 22.153], [5.743, 6.828, 18.827], [0.461, 4.974, 23.624], [2.941, 6.726, 21.869], [7.124, 1.53, 20.049], [5.662, 6.728, 21.675], [8.52, 1.477, 23.685], [3.269, 4.976, 23.683], [8.19, 6.729, 21.873], [5.942, 4.614, 17.397], [9.52, 3.297, 19.581], [9.229, 7.21, 15.99], [0.461, 8.476, 23.627], [1.781, 5.014, 20.02], [5.661, 10.226, 21.675], [0.819, 6.705, 19.241], [1.456, 9.988, 17.471], [4.115, 7.527, 19.727], [0.415, 3.225, 21.668], [5.71, 1.476, 23.632], [2.944, 3.226, 21.868], [8.521, 8.478, 23.685], [4.415, 3.225, 23.259], [7.961, 2.741, 14.966], [7.079, 1.477, 22.16], [3.268, 1.477, 23.682], [9.843, 8.904, 19.249], [7.123, 7.242, 15.128], [7.08, 4.977, 22.159], [4.306, 5.912, 15.58], [7.796, 6.617, 19.461], [8.278, 10.25, 19.604], [0.412, 10.225, 21.669], [7.173, 4.795, 20.051], [0.413, 6.726, 21.67], [8.522, 4.979, 23.684], [0.925, 10.213, 19.387], [7.077, 8.477, 22.162], [1.83, 4.974, 22.153], [4.33, 3.334, 19.329], [5.917, 6.564, 16.766], [7.922, 1.582, 16.656], [1.955, 1.46, 19.947], [4.412, 10.226, 23.259], [1.813, 8.397, 20.058], [9.304, 9.089, 15.508], [7.973, 6.72, 17.497], [2.42, 3.266, 19.14], [1.829, 1.476, 22.152], [9.666, 6.726, 23.256], [7.334, 8.48, 20.104], [5.71, 4.975, 23.629], [7.495, 10.366, 17.827], [4.413, 6.725, 23.259], [5.665, 3.225, 21.674], [0.562, 10.147, 15.693], [4.731, 8.249, 16.659], [0.456, 3.356, 18.312], [3.268, 8.476, 23.681], [5.946, 2.013, 17.383], [0.461, 1.477, 23.624], [9.809, 1.125, 19.562], [0.378, 6.892, 17.22], [1.537, 8.54, 14.849], [6.226, 3.206, 19.072], [2.94, 10.226, 21.869], [8.189, 10.227, 21.872], [5.709, 8.476, 23.634], [0.844, 2.933, 16.11], [0.764, 8.495, 12.739], [5.214, 10.229, 17.523], [4.488, 9.853, 11.562], [6.527, 8.243, 12.199], [4.684, 3.504, 16.087], [9.897, 1.232, 16.371], [0.022, 10.459, 13.452], [6.822, 0.295, 15.385], [2.824, 6.757, 18.408], [2.741, 3.282, 17.102], [1.305, 6.124, 12.538], [2.736, 7.342, 16.29], [8.258, 3.043, 18.109], [6.143, 4.552, 14.358], [4.308, 9.32, 19.245], [7.742, 9.537, 13.704], [5.691, 6.481, 13.523], [0.899, 4.318, 14.517], [5.329, 10.017, 13.566]]}, "structure_after_r2SCAN": {"cell_angstrom": [10.5, 10.5, 29.0], "elements": "O O O Si O Si Si Si Si O O O Si O O Si O O Si O Si O O Si O Si O Si O Si O O O O O Si O O Si O Si O O O O O O Si O O O O O O O Si O Si Si Si Si O Si O O O O O Si O O O O Hf O Hf Hf O O O O O O O O O Hf Hf O O O Hf O Hf O O O O Hf O Hf O O O Hf O Hf Hf O O O O Hf Hf Hf O Hf Hf O Hf O O O Hf Hf Hf O O O Hf O Hf O O O O O O O O Hf O O O Gd Gd Gd Gd O Dy O O O O O O Dy O O O Gd Gd O O", "tags": "10100111100101111100001100001000111111010101001000010001111010110101010022122122122221112121112222212211211121221221111211112212122111212111122211111111111111111111", "positions_angstrom": [[2.766, 5.311, 10.342], [8.64, 5.703, 7.595], [2.118, 9.797, 9.232], [5.654, 4.928, 6.785], [6.681, 10.021, 8.895], [6.075, 1.017, 9.177], [0.187, 5.363, 13.437], [2.55, 6.437, 11.48], [1.597, 4.797, 9.297], [6.353, 4.644, 8.232], [8.553, 8.902, 7.477], [1.375, 2.36, 12.255], [1.719, 0.686, 8.576], [7.678, 0.396, 12.081], [7.515, 6.093, 11.853], [8.394, 0.958, 10.767], [4.858, 0.958, 10.19], [9.59, 1.996, 11.094], [2.967, 1.622, 6.007], [2.766, 3.223, 5.696], [8.082, 9.222, 8.974], [2.188, 3.916, 8.065], [7.933, 7.838, 9.836], [0.582, 2.498, 10.845], [8.873, 7.211, 5.448], [7.969, 4.474, 8.442], [9.904, 9.843, 5.436], [2.728, 4.519, 6.65], [9.604, 4.653, 12.459], [0.227, 0.651, 5.977], [0.451, 7.987, 6.818], [4.494, 1.259, 5.514], [7.257, 3.519, 12.154], [9.044, 10.222, 9.858], [8.404, 4.532, 9.984], [2.875, 8.396, 9.395], [1.392, 1.637, 9.789], [4.368, 1.218, 15.769], [8.563, 2.838, 6.054], [1.804, 1.393, 14.681], [8.208, 5.837, 6.024], [7.35, 1.792, 9.838], [2.876, 1.287, 7.601], [5.512, 1.889, 13.424], [8.455, 3.114, 7.668], [5.592, 3.574, 5.92], [10.033, 6.595, 14.27], [9.53, 8.482, 6.264], [0.432, 0.506, 7.593], [6.58, 5.996, 5.977], [1.726, 0.815, 5.315], [1.933, 7.759, 10.679], [4.114, 5.325, 6.911], [0.811, 6.047, 8.604], [7.326, 1.817, 5.639], [7.832, 7.676, 11.441], [2.47, 10.365, 12.411], [1.53, 0.994, 13.112], [5.359, 0.741, 14.61], [1.43, 6.865, 7.352], [6.476, 3.195, 13.528], [1.761, 5.754, 6.201], [8.251, 4.643, 11.576], [0.582, 3.992, 10.241], [8.563, 4.352, 5.368], [3.715, 6.911, 12.457], [5.712, 1.647, 7.752], [4.317, 8.457, 10.009], [5.797, 2.002, 6.182], [9.109, 8.263, 12.243], [2.737, 7.598, 7.982], [9.898, 2.016, 5.673], [8.454, 3.816, 21.73], [9.927, 10.815, 23.114], [9.841, 6.111, 19.394], [9.929, 3.815, 23.114], [2.09, 9.065, 22.011], [6.012, 7.279, 18.776], [0.723, 5.563, 23.482], [3.203, 7.315, 21.726], [7.436, 2.167, 19.932], [5.924, 7.317, 21.532], [8.782, 2.066, 23.543], [3.531, 5.565, 23.54], [8.452, 7.318, 21.73], [6.239, 5.1, 17.248], [9.653, 3.823, 19.406], [9.507, 7.474, 15.941], [0.722, 9.066, 23.485], [2.026, 5.6, 19.928], [5.923, 10.815, 21.533], [1.056, 7.257, 19.17], [1.507, 10.683, 17.33], [4.375, 7.916, 19.666], [0.677, 3.814, 21.526], [5.971, 2.064, 23.489], [3.205, 3.815, 21.726], [8.783, 9.067, 23.543], [4.677, 3.814, 23.116], [7.434, 3.094, 14.845], [7.34, 2.066, 22.018], [3.53, 2.066, 23.54], [10.059, 9.501, 19.142], [7.227, 7.422, 14.981], [7.342, 5.566, 22.016], [4.531, 6.355, 15.556], [8.049, 7.19, 19.365], [8.522, 10.824, 19.491], [0.674, 10.814, 21.527], [7.476, 5.328, 19.918], [0.675, 7.316, 21.528], [8.784, 5.568, 23.542], [1.137, 10.792, 19.278], [7.338, 9.066, 22.02], [2.092, 5.563, 22.011], [4.551, 4.135, 19.19], [6.141, 7.06, 16.694], [7.949, 2.045, 16.487], [2.248, 2.004, 19.824], [4.674, 10.814, 23.117], [2.008, 8.978, 19.929], [9.362, 9.327, 15.451], [8.177, 7.266, 17.409], [2.643, 3.839, 19.071], [2.091, 2.065, 22.01], [9.928, 7.316, 23.114], [7.577, 9.061, 19.976], [5.972, 5.564, 23.487], [7.675, 10.913, 17.754], [4.675, 7.314, 23.117], [5.926, 3.814, 21.532], [0.56, 10.46, 15.571], [4.948, 8.722, 16.666], [0.685, 3.891, 18.248], [3.53, 9.065, 23.538], [6.06, 2.495, 17.42], [0.722, 2.066, 23.482], [10.055, 1.696, 19.438], [0.611, 7.39, 17.161], [1.556, 8.801, 14.849], [6.43, 3.799, 18.968], [3.202, 10.815, 21.727], [8.451, 10.816, 21.73], [5.97, 9.065, 23.492], [1.108, 3.098, 16.098], [0.794, 8.614, 12.696], [5.382, 10.746, 17.573], [4.662, 9.9, 11.602], [6.507, 8.322, 12.136], [4.882, 3.921, 16.086], [9.863, 1.613, 16.057], [0.121, 10.643, 13.38], [6.84, 0.564, 15.359], [3.038, 7.266, 18.322], [2.978, 3.69, 17.08], [1.241, 6.162, 12.447], [2.995, 7.815, 16.222], [8.465, 3.536, 17.883], [5.478, 4.421, 13.899], [4.556, 9.716, 19.303], [7.689, 9.561, 13.784], [5.613, 6.573, 13.453], [0.915, 4.418, 14.477], [5.246, 9.833, 13.832]]}, "notes_on_the_results": {"known_limit": "Where our DFT code holds a lanthanide's 4f shell in the core, it uses pslibrary's PAW files with an added f projector. That projector was set by agreement with VASP, so a repeat in VASP isn't wholly independent. "}, "run_times": ["melt and quench of 2 cells with the learned potential PET-MAD, 64 runs (164 atoms): 1,963 to 4,196 s each on 4 vCPUs (AMD EPYC, Intel Xeon).", "r²SCAN relaxation in VASP, 128 runs (164 atoms): 984 to 3,728 s each on 16 vCPUs (AMD EPYC, Intel Xeon).", "HSE06 single point in VASP, 4 runs (164 atoms): 1,331 to 1,927 s each on 16 vCPUs (AMD EPYC, Intel Xeon)."]}